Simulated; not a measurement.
{"material": "amorphous SiO₂/largely crystalline HfO₂ with an oxide layer of 75% Gd and 25% Mg", "family": "dipole layers between amorphous silica and largely crystalline hafnia", "design": {"dopant": "Gd", "codopant": "Mg", "share": 25}, "added_cations_1e14_per_cm2": {"Gd": 5.44, "Mg": 1.81}, "method": "Learned potentials made this structure. NEP89 quenched the two films, and PET-MAD relaxed them, and then, with every mass set to 25 u, melted the middle of the stack at 5000 K, held it at 3200 K for 4.5 ps, cooled it to 1400 K in 9 ps and then to 100 K, and relaxed it. r²SCAN in VASP at 420 eV (PAW, Γ point, dipole correction) then relaxed it for up to 12 steps, towards 0.12 eV/Å. Atoms tagged 0 stayed where the potentials put them, and those tagged 2 moved as one body. A threshold shift is the vacuum step of a blank, which is the same stack with a layer of HfO₂, less this stack's. The learned potential is poor for open 4f shells, so it melted Y in place of Gd, and only the DFT relaxation tells the two apart. There Gd is trivalent, with its 4f electrons held in the core, so their levels are left out of the gap. Our DFT code has no PAW file of Eu, Gd or Yb with 4f in the core, so VASP calculated these cells. The undoped ones are our DFT code's.", "check_against_measurements": "This method missed its check: for six elements, differences between mean shifts were 0.32 V off, where 0.25 was allowed and predicting no change gives 0.44. That supports a large change's direction, and not its size. The other quantities are unchecked. Measured with Gd alone, in other stacks: about −0.35 V from a cap of unknown dose, though +0.11 V without the gate's silicon overlayer (Caraveo-Frescas et al., Applied Physics Letters, 2012).", "limits": "There is no silicon channel, gate metal or fixed charge, and the layer was put at the interface by hand. The potentials have no explicit long-range electrostatics. PET-MAD's energies favour large dipoles more than r²SCAN's do, so it probably exaggerates differences between layers. The slab's free faces can set its gap. The melt's height is fixed by an assumed volume for each oxide, which the added thickness mostly repeats.", "note": "This is one small glass. Its step scatters from glass to glass by 0.6 to 1.2 V, depending on the layer, so only the mean of many is a prediction. A state's shares are of its weight inside VASP's PAW spheres, and another division would give other shares.", "zero_of_the_shifts": "The blank only adds HfO₂ to HfO₂, which should shift nothing, yet its vacuum step lies 0.26 ± 0.05 V from that of the stack with no layer, for an unknown cause. So the zero of these shifts is unsure by about that much, and those from the blank were mostly more negative than the measured ones.", "threshold_shift_of_all_cells_V": {"mean": -0.456, "standard_error": 0.075, "cells": 126, "mean_from_the_stack_with_no_layer": -0.186}, "r2SCAN": {"vacuum_step_hafnia_less_silica_eV": -1.128, "slab_gap_eV": 4.444, "highest_filled_state_shares": {"Si": 0.0, "O": 0.94, "Hf": 0.06, "Gd": 0.0, "Mg": 0.0}, "lowest_empty_state_shares": {"Si": 0.0, "O": 0.14, "Hf": 0.86, "Gd": 0.0, "Mg": 0.0}, "threshold_shift_V": -0.667, "largest_force_left_eV_per_angstrom": 0.113, "dopants": {"Gd": {"effective_coordination_number": 5.17, "oxygen_bond_angstrom": 2.271, "share_of_its_oxygens_on_Si": 0.5, "share_of_its_oxygens_on_Hf": 0.5}, "Mg": {"effective_coordination_number": 4.15, "oxygen_bond_angstrom": 1.991, "share_of_its_oxygens_on_Si": 0.67, "share_of_its_oxygens_on_Hf": 0.44}}, "Si_O_Si_bridges": 40, "oxygens_on_one_Si": 15, "O_O_bonds": 0}, "structure_from_the_learned_potentials": {"cell_angstrom": [10.5, 10.5, 29.0], "elements": "Si O O Si O O Si O O O O O O O O O O O Si Si O Si O O O O Si Si O O Si O O Si Si O Si O Si Si O O O O Si Si O O O O O O O Si Si O O O Si Si Si O O Si O O O Si O O O Si O O O O Hf O O O O Hf O O O O Hf O O O O O O Hf O Hf O O Hf O O O O Hf Hf Hf Hf Hf O Hf Hf Hf Hf O Hf Hf Hf O Hf O O O O Hf O Hf O O O O O O O O O O Hf O O Hf O Hf O O Gd O O Mg O Gd Gd O O O O O Gd O O O Mg Gd Gd", "tags": "0010011010001101100100001001101110110010011110000110110111001001011101011112112111121122221212222122122211212111212211221112211122121222112221121111111111111111111", "positions_angstrom": [[9.808, 4.388, 6.076], [6.827, 3.411, 7.87], [10.07, 6.522, 12.115], [0.954, 9.727, 6.524], [6.502, 7.398, 5.528], [4.428, 7.144, 10.4], [3.004, 4.493, 9.259], [2.878, 5.903, 8.432], [8.518, 7.283, 9.893], [0.759, 0.532, 5.538], [5.803, 4.938, 6.08], [9.678, 7.114, 7.532], [2.708, 8.791, 11.714], [4.861, 9.919, 10.641], [9.866, 4.404, 7.691], [3.224, 8.538, 9.016], [0.702, 0.658, 10.954], [4.779, 7.23, 7.365], [6.358, 0.833, 6.512], [9.927, 10.207, 10.846], [8.28, 4.0, 5.682], [10.03, 7.358, 5.968], [0.396, 3.266, 5.583], [7.738, 0.859, 7.41], [6.531, 3.978, 10.444], [0.888, 8.255, 5.842], [6.811, 3.658, 6.274], [10.029, 7.164, 10.558], [5.658, 6.024, 14.762], [4.859, 0.7, 7.228], [0.048, 4.451, 9.179], [3.542, 6.484, 13.035], [5.703, 3.192, 12.958], [3.263, 0.778, 7.662], [5.85, 3.225, 9.178], [3.298, 4.863, 10.86], [3.914, 7.117, 8.708], [10.159, 9.804, 7.546], [4.355, 0.982, 10.428], [6.037, 6.415, 6.723], [4.265, 3.652, 8.689], [7.835, 0.44, 18.012], [5.64, 1.735, 9.784], [1.578, 3.792, 9.131], [4.181, 5.974, 11.654], [0.844, 1.93, 6.388], [7.196, 6.24, 7.882], [6.655, 10.052, 5.531], [10.175, 5.834, 5.402], [9.157, 3.879, 15.336], [9.777, 3.702, 10.335], [2.39, 1.992, 6.951], [0.311, 6.023, 9.713], [3.711, 8.807, 10.54], [7.415, 8.677, 5.925], [0.04, 8.675, 10.558], [0.391, 5.696, 14.541], [3.214, 0.919, 9.257], [9.21, 0.554, 8.057], [8.287, 7.394, 8.3], [0.173, 4.076, 14.77], [6.299, 2.237, 5.667], [8.869, 8.301, 5.28], [4.354, 6.874, 14.468], [10.222, 1.77, 7.588], [8.94, 7.448, 14.387], [9.077, 10.173, 12.211], [6.508, 4.281, 12.07], [7.6, 8.695, 7.567], [8.988, 0.247, 9.616], [2.43, 9.941, 7.192], [10.342, 6.973, 13.73], [2.981, 2.112, 18.392], [6.392, 8.675, 16.572], [1.6, 5.845, 17.604], [6.244, 9.058, 23.708], [5.27, 2.504, 14.761], [0.826, 0.72, 17.715], [2.746, 9.061, 23.71], [2.944, 9.502, 16.094], [0.428, 8.432, 17.355], [5.068, 9.928, 15.802], [9.644, 5.669, 19.998], [4.49, 6.655, 21.706], [1.204, 0.662, 14.009], [4.63, 8.492, 14.317], [4.489, 2.657, 23.282], [9.742, 6.619, 23.667], [0.992, 9.38, 21.897], [2.742, 3.806, 23.72], [6.343, 5.288, 19.987], [6.24, 1.364, 23.653], [4.575, 5.167, 17.944], [2.743, 10.495, 22.177], [0.984, 1.409, 21.697], [6.244, 10.496, 22.18], [4.488, 1.405, 21.696], [2.735, 0.228, 20.116], [9.744, 10.499, 22.183], [9.744, 9.063, 23.715], [8.202, 3.065, 18.327], [4.493, 9.378, 21.891], [7.993, 1.408, 21.701], [4.494, 7.911, 23.287], [1.22, 1.501, 19.489], [7.799, 1.624, 19.617], [0.99, 2.657, 23.287], [9.776, 9.925, 17.857], [6.237, 3.806, 23.71], [0.987, 5.21, 19.337], [7.936, 6.643, 19.474], [6.349, 4.21, 18.089], [7.995, 7.912, 23.287], [0.844, 8.238, 13.869], [6.24, 5.246, 22.186], [2.741, 5.247, 22.192], [4.455, 6.446, 19.512], [4.929, 0.034, 17.796], [0.993, 7.913, 23.292], [9.74, 1.367, 23.657], [6.537, 3.592, 16.11], [6.092, 7.741, 19.544], [3.423, 7.853, 18.612], [9.742, 5.249, 22.193], [7.996, 6.657, 21.705], [2.261, 7.817, 17.054], [9.754, 0.536, 19.833], [5.896, 2.583, 19.287], [7.993, 4.131, 21.9], [7.996, 9.38, 21.894], [0.644, 3.341, 19.207], [2.743, 6.618, 23.663], [9.354, 0.17, 16.022], [2.738, 1.364, 23.648], [0.992, 4.133, 21.905], [6.246, 6.616, 23.657], [6.569, 9.302, 18.422], [6.282, 0.152, 20.071], [4.488, 4.128, 21.895], [7.99, 2.66, 23.287], [9.74, 3.808, 23.719], [4.405, 1.17, 19.398], [2.811, 5.355, 20.13], [0.988, 6.66, 21.709], [1.542, 2.0, 12.204], [8.477, 8.475, 18.773], [0.285, 3.512, 13.236], [2.98, 4.78, 16.574], [1.248, 3.468, 15.782], [2.288, 1.545, 16.145], [9.776, 9.795, 14.139], [3.617, 1.53, 11.732], [3.216, 6.616, 15.618], [7.866, 4.633, 12.849], [6.456, 0.961, 15.404], [3.795, 3.205, 15.785], [7.67, 5.677, 15.244], [5.684, 5.675, 12.007], [7.6, 5.793, 17.647], [4.0, 0.852, 14.636], [9.563, 4.452, 12.034], [8.222, 2.068, 16.334], [2.68, 9.561, 13.703]]}, "structure_after_r2SCAN": {"cell_angstrom": [10.5, 10.5, 29.0], "elements": "Si O O Si O O Si O O O O O O O O O O O Si Si O Si O O O O Si Si O O Si O O Si Si O Si O Si Si O O O O Si Si O O O O O O O Si Si O O O Si Si Si O O Si O O O Si O O O Si O O O O Hf O O O O Hf O O O O Hf O O O O O O Hf O Hf O O Hf O O O O Hf Hf Hf Hf Hf O Hf Hf Hf Hf O Hf Hf Hf O Hf O O O O Hf O Hf O O O O O O O O O O Hf O O Hf O Hf O O Gd O O Mg O Gd Gd O O O O O Gd O O O Mg Gd Gd", "tags": "0010011010001101100100001001101110110010011110000110110111001001011101011112112111121122221212222122122211212111212211221112211122121222112221121111111111111111111", "positions_angstrom": [[9.808, 4.388, 6.076], [6.827, 3.411, 7.87], [10.065, 6.524, 12.081], [0.954, 9.727, 6.524], [6.502, 7.398, 5.528], [4.422, 7.153, 10.367], [3.004, 4.492, 9.248], [2.878, 5.903, 8.432], [8.506, 7.26, 9.89], [0.759, 0.532, 5.538], [5.803, 4.938, 6.08], [9.678, 7.114, 7.532], [2.646, 8.751, 11.624], [4.848, 9.917, 10.63], [9.866, 4.404, 7.691], [3.232, 8.549, 8.968], [0.684, 0.64, 10.877], [4.779, 7.23, 7.365], [6.358, 0.833, 6.512], [9.897, 10.202, 10.812], [8.28, 4.0, 5.682], [10.03, 7.358, 5.968], [0.396, 3.266, 5.583], [7.738, 0.859, 7.41], [6.538, 4.023, 10.411], [0.888, 8.255, 5.842], [6.811, 3.658, 6.274], [10.024, 7.161, 10.534], [5.595, 6.053, 14.686], [4.859, 0.7, 7.228], [0.052, 4.437, 9.173], [3.503, 6.494, 12.985], [5.63, 3.247, 12.877], [3.263, 0.778, 7.662], [5.851, 3.233, 9.176], [3.307, 4.864, 10.841], [3.914, 7.117, 8.708], [10.159, 9.804, 7.546], [4.348, 0.985, 10.44], [6.037, 6.415, 6.723], [4.265, 3.652, 8.689], [7.76, 0.487, 17.936], [5.631, 1.758, 9.816], [1.583, 3.781, 9.12], [4.173, 5.996, 11.625], [0.844, 1.93, 6.388], [7.196, 6.24, 7.882], [6.655, 10.052, 5.531], [10.175, 5.834, 5.402], [9.109, 3.95, 15.279], [9.817, 3.669, 10.343], [2.39, 1.992, 6.951], [0.302, 6.01, 9.693], [3.69, 8.817, 10.495], [7.415, 8.677, 5.925], [0.01, 8.676, 10.518], [0.364, 5.758, 14.525], [3.219, 0.933, 9.255], [9.21, 0.554, 8.057], [8.287, 7.394, 8.3], [0.129, 4.143, 14.742], [6.299, 2.237, 5.667], [8.869, 8.301, 5.28], [4.301, 6.923, 14.411], [10.222, 1.77, 7.588], [8.915, 7.503, 14.289], [9.027, 10.199, 12.155], [6.479, 4.33, 12.035], [7.6, 8.695, 7.567], [8.944, 0.23, 9.596], [2.43, 9.941, 7.192], [10.333, 7.013, 13.679], [2.899, 2.182, 18.305], [6.335, 8.732, 16.48], [1.504, 5.912, 17.509], [6.143, 9.134, 23.57], [5.206, 2.55, 14.68], [0.719, 0.78, 17.636], [2.645, 9.136, 23.572], [2.894, 9.526, 15.991], [0.352, 8.51, 17.233], [5.012, 9.975, 15.711], [9.541, 5.731, 19.879], [4.389, 6.731, 21.568], [1.125, 0.746, 13.927], [4.598, 8.532, 14.23], [4.388, 2.733, 23.144], [9.641, 6.695, 23.529], [0.891, 9.455, 21.759], [2.641, 3.882, 23.582], [6.247, 5.341, 19.871], [6.139, 1.44, 23.515], [4.495, 5.216, 17.838], [2.642, 10.57, 22.039], [0.884, 1.485, 21.559], [6.143, 10.571, 22.042], [4.387, 1.48, 21.558], [2.638, 0.296, 19.994], [9.643, 10.575, 22.045], [9.643, 9.138, 23.577], [8.095, 3.128, 18.25], [4.392, 9.453, 21.753], [7.892, 1.484, 21.563], [4.393, 7.987, 23.149], [1.129, 1.572, 19.383], [7.682, 1.681, 19.508], [0.889, 2.733, 23.149], [9.692, 9.969, 17.799], [6.136, 3.882, 23.572], [0.889, 5.282, 19.238], [7.836, 6.694, 19.365], [6.246, 4.26, 17.991], [7.894, 7.987, 23.15], [0.836, 8.272, 13.792], [6.14, 5.322, 22.048], [2.64, 5.322, 22.054], [4.357, 6.501, 19.389], [4.85, 0.087, 17.685], [0.892, 7.989, 23.154], [9.639, 1.442, 23.52], [6.452, 3.635, 16.025], [5.997, 7.782, 19.398], [3.33, 7.903, 18.498], [9.641, 5.325, 22.055], [7.895, 6.733, 21.567], [2.175, 7.862, 16.946], [9.663, 0.583, 19.748], [5.793, 2.625, 19.16], [7.892, 4.207, 21.762], [7.896, 9.456, 21.757], [0.584, 3.414, 19.089], [2.642, 6.694, 23.525], [9.267, 0.187, 15.981], [2.637, 1.44, 23.51], [0.891, 4.208, 21.767], [6.145, 6.691, 23.52], [6.489, 9.359, 18.324], [6.176, 0.208, 19.956], [4.387, 4.204, 21.757], [7.89, 2.736, 23.149], [9.639, 3.884, 23.581], [4.308, 1.218, 19.285], [2.716, 5.426, 20.004], [0.887, 6.736, 21.571], [1.469, 2.09, 12.09], [8.383, 8.516, 18.666], [0.244, 3.583, 13.21], [2.897, 4.82, 16.5], [1.197, 3.534, 15.751], [2.228, 1.573, 16.068], [9.712, 9.807, 14.11], [3.58, 1.489, 11.746], [3.161, 6.666, 15.553], [7.833, 4.665, 12.818], [6.388, 1.015, 15.316], [3.738, 3.262, 15.684], [7.632, 5.766, 15.205], [5.688, 5.739, 11.955], [7.517, 5.828, 17.558], [3.952, 0.902, 14.567], [9.517, 4.48, 12.005], [8.175, 2.121, 16.246], [2.65, 9.663, 13.583]]}, "run_times": ["melt and quench of 2 cells with the learned potential PET-MAD, 64 runs (163 atoms): 2,871 to 4,697 s each on 4 vCPUs (AMD EPYC).", "r²SCAN relaxation in VASP, 126 runs (163 atoms): 988 to 4,144 s each on 16 vCPUs (AMD EPYC, Intel Xeon).", "HSE06 single point in VASP, 4 runs (163 atoms): 1,244 to 1,640 s each on 16 vCPUs (AMD EPYC, Intel Xeon)."]}